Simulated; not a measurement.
{"formula": "Sc6SbS4", "space_group": "Cmcm", "property": "electric field gradients and quadrupole couplings", "method": {"name": "r²SCAN", "program": "dft", "known_error": "In our tests on 74 crystals, 83 quadrupole couplings of various elements lay typically 10% from the measured ones, and within 25% four times in five, though small ones can be far off."}, "notes": ["The gradients are for atoms at rest. Vzz is the tensor's principal value of largest size. A coupling is the size of eQVzz/h, for the isotope's tabulated quadrupole moment Q (Stone, IAEA, INDC(NDS)-0833, 2021). A site's number counts its element's sites in the structure's order.", "Spin–orbit coupling is left out, which can move the gradients at and beside Sb. In our tests it moved some heavy elements' by next to nothing, and Bi's in Bi₂Se₃ by over half."], "caution": "Some of these results are doubtful; see the notes after them.", "structure": {"cell": {"a": 3.77, "b": 12.114, "c": 18.675}, "sites": [["Sc", "4a", 0, 0, 0], ["Sc", "4c", 0, 0.1518, 0.25], ["Sc", "8f", 0, 0.2738, 0.5848], ["Sc", "8f", 0, 0.4595, 0.1596], ["Sb", "4c", 0, 0.8327, 0.25], ["S", "8f", 0, 0.0916, 0.1227], ["S", "8f", 0, 0.3615, 0.0409]], "relaxed_in": "r²SCAN", "starting_structure": "a calculated one from the Alexandria database"}, "values": {"sites": {"Sc1": {"Vzz_1e21_V_per_m2": -2.18, "asymmetry": 0.2, "isotope": "45Sc", "quadrupole_coupling_size_MHz": 11.6, "highest_NQR_line_MHz": 2.48}, "Sc2": {"Vzz_1e21_V_per_m2": 1.77, "asymmetry": 0.12, "isotope": "45Sc", "quadrupole_coupling_size_MHz": 9.44, "highest_NQR_line_MHz": 2.02}, "Sc3": {"Vzz_1e21_V_per_m2": 0.99, "asymmetry": 0.01, "isotope": "45Sc", "quadrupole_coupling_size_MHz": 5.29, "highest_NQR_line_MHz": 1.13}, "Sc4": {"Vzz_1e21_V_per_m2": -1.72, "asymmetry": 0.18, "isotope": "45Sc", "quadrupole_coupling_size_MHz": 9.13, "highest_NQR_line_MHz": 1.95}, "Sb": {"Vzz_1e21_V_per_m2": -11.8, "asymmetry": 0.84, "Vzz_axis": "along a", "isotope": "121Sb", "quadrupole_coupling_size_MHz": 155, "highest_NQR_line_MHz": 42.1}, "S1": {"Vzz_1e21_V_per_m2": -1.26, "asymmetry": 0.82, "isotope": "33S", "quadrupole_coupling_size_MHz": 2.11, "highest_NQR_line_MHz": 1.17}, "S2": {"Vzz_1e21_V_per_m2": -1.23, "asymmetry": 0.72, "isotope": "33S", "quadrupole_coupling_size_MHz": 2.06, "highest_NQR_line_MHz": 1.11}}}, "ground_state": {"method": "r²SCAN", "program": "dft", "energy_above_hull_meV_per_atom": 20, "magnetic_order": "none"}, "notes_on_the_results": {"notes": ["By Löwdin's projections, Sb's p orbital along the axis of Vzz holds 1.38 electrons, and the two across it 1.36 each on average. These counts move charge from anions to cations, so they compare only between sites with like neighbours, and to about 0.03 electron. In our tests an imbalance of under 0.2 electron followed the gradient poorly.", "At Sc1, Sc2, Sc3, Sc4, S1 and S2, a coarser mesh of k-points may change the gradient by up to a quarter, or by 0.04 × 10²¹ V/m² where it is small.", "Where the asymmetry is near 1, Vzz's sign and axis say little."]}, "run_times": {"this_property": ["r²SCAN single point with electric field gradients, 2 runs (22 atoms): 22 s (216 k-points) and 25 s (432 k-points) on 16 vCPUs (AMD EPYC).", "r²SCAN single point (22 atoms, 216 k-points): 30 s on 16 vCPUs (AMD EPYC).", "Together these used 21 vCPU-minutes."]}}